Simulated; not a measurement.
{"material": "amorphous Co₆₆Fe₂₀B₁₄", "nominal_atomic_percent": {"B": 14.0, "Co": 66.0, "Fe": 20.0}, "how_its_cells_were_made": "The learned potential PET-OMat-S 1.0 cooled 4 melts of about 100 atoms (starting temperature 2600 to 2700 K) at 72 to 75 K/ps, with its pressure corrected to DFT's, to 45% of their starting temperature, and then to 300 K in a few ps. VASP, in r²SCAN at one k-point, with collinear spin from a ferromagnetic start, then relaxed each glass's atoms and volume at 0 K. So fast a quench leaves more disorder than a real glass has, and the composition may really crystallise or unmix.", "cell": "Number 1 of 4. One cell's values scatter about the glass's.", "atoms_in_the_cell": {"B": 14, "Co": 66, "Fe": 20}, "structure": {"method": "A learned potential's quench, relaxed in r²SCAN by VASP.", "cubic_cell_side_angstrom": 10.119, "positions_angstrom": {"B": [[3.83, 5.39, 0.44], [3.05, 9.86, 7.69], [4.63, 3.52, 6.05], [5.65, 9.01, 0.95], [0.89, 7.51, 10.05], [7.02, 4.33, 0.54], [1.79, 6.96, 8.59], [5.46, 2.9, 2.87], [3.12, 0.52, 1.24], [8.27, 1.62, 2.55], [7.83, 5.46, 7.77], [1.51, 3.56, 1.38], [6.84, 8.29, 4.73], [4.11, 9.05, 3.78]], "Co": [[6.27, 2.01, 6.46], [4.86, 0.72, 2.58], [9.25, 6.07, 6.42], [1.45, 3.27, 3.52], [7.34, 5.91, 1.85], [6.65, 8.81, 9.28], [8.24, 0.89, 5.65], [9.07, 1.97, 7.94], [3.69, 6.18, 8.66], [0.05, 5.12, 2.73], [7.39, 3.6, 2.37], [3.53, 1.77, 6.92], [3.22, 3.33, 0.02], [3.81, 8.84, 1.72], [5.59, 7.26, 7.82], [9.76, 2.9, 1.93], [2.1, 1.48, 4.83], [6.02, 6.13, 3.8], [0.66, 7.87, 6.79], [5.14, 2.48, 8.53], [8.14, 7.37, 3.42], [3.39, 9.85, 5.6], [0.2, 6.86, 4.53], [1.64, 5.58, 7.05], [2.11, 5.54, 4.28], [10.08, 8.73, 3.07], [5.76, 2.66, 0.73], [8.12, 7.62, 7.8], [6.76, 1.75, 3.86], [6.9, 0.49, 1.36], [0.55, 9.67, 5.2], [2.64, 5.02, 1.99], [0.02, 1.09, 3.54], [6.85, 9.19, 6.69], [1.57, 7.18, 2.44], [3.94, 6.8, 3.08], [4.1, 8.68, 9.22], [8.83, 3.0, 4.13], [5.9, 8.48, 2.94], [2.57, 3.65, 5.64], [4.94, 7.87, 5.31], [0.13, 0.69, 9.5], [7.63, 8.31, 1.29], [8.34, 5.24, 4.24], [7.97, 9.79, 3.54], [8.74, 8.36, 5.49], [1.36, 9.23, 0.99], [7.37, 6.24, 9.61], [6.27, 3.93, 4.73], [5.02, 0.02, 7.6], [9.07, 4.68, 0.42], [5.72, 10.1, 4.88], [1.47, 2.99, 7.63], [1.43, 1.49, 1.42], [1.56, 8.93, 8.75], [9.34, 0.22, 1.48], [5.89, 4.6, 7.17], [0.3, 4.45, 5.34], [5.42, 4.8, 9.5], [9.21, 8.64, 9.72], [1.36, 0.6, 7.1], [4.08, 5.74, 5.97], [7.4, 3.66, 8.76], [5.31, 7.01, 0.67], [5.19, 4.74, 1.86], [9.73, 4.27, 8.01]], "Fe": [[9.56, 6.92, 1.31], [3.53, 4.06, 7.84], [2.82, 7.19, 0.49], [9.25, 9.74, 7.5], [7.06, 0.94, 8.71], [8.26, 2.19, 0.33], [6.92, 6.43, 5.93], [1.5, 5.18, 9.9], [8.07, 3.74, 6.32], [3.15, 7.84, 7.05], [9.8, 6.43, 8.78], [4.08, 4.35, 3.9], [2.21, 9.99, 3.15], [4.42, 1.99, 4.62], [4.84, 0.63, 0.03], [2.38, 7.87, 4.7], [0.1, 2.15, 5.85], [3.44, 2.54, 2.24], [2.58, 1.07, 9.33], [0.54, 2.94, 9.77]]}}, "density": {"method": "The volume that VASP's r²SCAN gave after the learned potential's quench.", "known_error": "Against 31 measured amorphous metals it was 3% high on average, and its root-mean-square error in a change was 9%.", "g_per_cm3": 8.27}}